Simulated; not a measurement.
{"formula": "C14H12O2", "space_group": "P-1", "property": "band gap", "method": {"name": "HSE06, without phonons or spin–orbit coupling, but for the values that name the coupling", "program": "dft", "known_error": ""}, "notes": ["Coordinates of k are in the reciprocal axes of the conventional cell."], "values": {"band_gap_eV": 3.57, "gap_type": "indirect, but nearly direct", "valence_top_at": "zone-boundary point k = (0.5, 0.5, 0)", "conduction_bottom_at": "zone-boundary point k = (0.5, 0.5, 0.5)", "least_direct_gap_eV": 3.59, "least_direct_gap_at": "zone-boundary point k = (0.5, 0.5, 0.5)", "band_gap_with_spin_orbit_eV": 3.57}, "structure": {"cell": {"a": 4.877, "b": 9.436, "c": 11.6, "alpha": 66.46, "beta": 88.44, "gamma": 82.14}, "sites": [["C", "2i", 0.0049, 0.1672, 0.1811], ["C", "2i", 0.0183, 0.0742, 0.6211], ["C", "2i", 0.0523, 0.679, 0.2345], ["C", "2i", 0.0961, 0.6781, 0.8937], ["C", "2i", 0.0944, 0.8414, 0.1489], ["C", "2i", 0.1228, 0.9106, 0.705], ["C", "2i", 0.1542, 0.6059, 0.3523], ["C", "2i", 0.2422, 0.0864, 0.1374], ["C", "2i", 0.2592, 0.8586, 0.3484], ["C", "2i", 0.2943, 0.9115, 0.2058], ["C", "2i", 0.3153, 0.6818, 0.4144], ["C", "2i", 0.3183, 0.5999, 0.8561], ["C", "2i", 0.3486, 0.8315, 0.6688], ["C", "2i", 0.4453, 0.6773, 0.7434], ["H", "2i", -0.0022, 0.6225, 0.9823], ["H", "2i", 0.0694, 0.3805, 0.8046], ["H", "2i", 0.1064, 0.0837, 0.8771], ["H", "2i", 0.1197, 0.4862, 0.4072], ["H", "2i", 0.1797, 0.8423, 0.0605], ["H", "2i", 0.2625, 0.6456, 0.5133], ["H", "2i", 0.3946, 0.4788, 0.9141], ["H", "2i", 0.4109, 0.909, 0.3835], ["H", "2i", 0.3804, 0.3831, 0.2861], ["H", "2i", 0.4468, 0.8905, 0.5809], ["H", "2i", 0.5059, 0.8712, 0.1886], ["H", "2i", 0.4618, 0.3553, 0.5867], ["O", "2i", 0.1473, 0.1472, 0.5295], ["O", "2i", 0.376, 0.1578, 0.0474]], "relaxed_in": "r²SCAN+rVV10", "starting_structure": "a measured one from the Crystallography Open Database"}, "ground_state": {"method": "r²SCAN+rVV10", "program": "dft", "energy_above_hull_meV_per_atom": 191, "band_gap_eV": 2.63, "magnetic_order": "none"}, "notes_on_the_results": {"notes": ["At their nearest, the two edges' k-points lie 0.30 Å⁻¹ apart.", "Spin–orbit coupling doesn't change the gap in r²SCAN on this structure, and so is taken not to change HSE06's.", "The remaining notes are on the crystal's structure and ground state.", "Its volume ends 8% smaller than in the measured structure from which it began. The calculation leaves out thermal and zero-point expansion."]}, "run_times": {"this_property": ["HSE06 single point with band energies (56 atoms, 30 k-points, bands at 6 k-points): 59 s on 32 vCPUs (Intel Xeon).", "r²SCAN single point, 2 runs (56 atoms): 6 s (24 k-points) and 22 s (84 k-points) on 16 vCPUs (Intel Xeon).", "r²SCAN single point with band energies, 3 runs (56 atoms, 24 k-points): from 6 s (bands at 15 k-points) to 29 s (bands at 45 k-points) on 16 vCPUs, summing to 60 s.", "r²SCAN+SOC single point with band energies (56 atoms, 24 k-points, with a search for the band edges over many further k-points): 32 s on 16 vCPUs (Intel Xeon).", "Together these used 63 vCPU-minutes.", "Of these, the runs added for a study of the band edges with spin–orbit coupling (methods run: r²SCAN, r²SCAN+SOC) used 32 vCPU-minutes.", "A calculation may also rest on runs that weren't added for it."]}}